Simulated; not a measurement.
{"formula": "SrAgSbSe3", "space_group": "P2_1/m", "property": "electronic permittivity and Born charges", "method": {"name": "HSE06 perturbation theory, with the ions held, on the structure from r²SCAN+rVV10", "program": "dft", "known_error": "In our tests of HSE06 on 19 crystals without moments, the electronic permittivity was typically 2% from the measured one, and at worst 35% too low."}, "notes": ["The indices and the reflectance, at normal incidence, hold well below the gap and above the vibrations, and the polarisability is by Clausius and Mossotti's relation. A single permittivity is a mean over directions, and the single index and the reflectance follow from the mean electronic permittivity. The principal indices are listed lowest first, and the birefringence is their spread.", "Tensors have x along a and y in the plane of a and b, and a Born tensor is that of the atom at its site's listed position, with a row for each direction of the field. An element's sites are numbered in the structure's order.", "The structure's stability wasn't tested in HSE06.", "The values leave out spin–orbit coupling.", "The remaining notes are on the crystal's structure and ground state.", "r²SCAN+rVV10 puts Cu's and Ag's filled d levels too high, so such a compound's gap is typically 0.6 to 1.1 eV too narrow, and can close."], "caution": "Some of these results are doubtful; see the notes after them.", "values": {"electronic_permittivity": 9.55, "refractive_index": 3.09, "principal_refractive_indices": [2.825, 3.083, 3.343], "birefringence": 0.518, "reflectance_below_the_gap": 0.261, "electronic_polarisability_Å3_per_formula_unit": 27.7, "electronic_permittivity_tensor": [[8.45, 0, 0.7], [0, 11.2, 0], [0.7, 0, 9.04]], "born_charges_e": [{"site": "Ag", "mean": 0.85, "tensor": [[0.85, 0, 0.19], [0, 1.0, 0], [0.42, 0, 0.69]]}, {"site": "Sr", "mean": 3.13, "tensor": [[3.28, 0, -0.59], [0, 2.8, 0], [-0.61, 0, 3.31]]}, {"site": "Sb", "mean": 5.27, "tensor": [[3.4, 0, 1.75], [0, 7.48, 0], [1.14, 0, 4.91]]}, {"site": "Se1", "mean": -3.27, "tensor": [[-3.02, 0, -0.45], [0, -4.78, 0], [-0.51, 0, -2.01]]}, {"site": "Se2", "mean": -3.24, "tensor": [[-2.79, 0, -0.5], [0, -4.17, 0], [-0.09, 0, -2.75]]}, {"site": "Se3", "mean": -2.74, "tensor": [[-1.73, 0, -0.41], [0, -2.33, 0], [-0.35, 0, -4.16]]}]}, "structure": {"cell": {"a": 8.382, "b": 4.177, "c": 9.255, "beta": 104.38}, "sites": [["Ag", "2e", 0.0869, 0.25, 0.0869], ["Sr", "2e", 0.1999, 0.25, 0.7532], ["Sb", "2e", 0.6779, 0.25, 0.6513], ["Se", "2e", 0.0975, 0.25, 0.3834], ["Se", "2e", 0.5631, 0.25, 0.3448], ["Se", "2e", 0.7409, 0.25, 0.9867]], "relaxed_in": "r²SCAN+rVV10", "starting_structure": "a calculated one from the Alexandria database"}, "ground_state": {"method": "r²SCAN+rVV10", "program": "dft", "energy_above_hull_meV_per_atom": 56, "magnetic_order": "none"}, "notes_on_the_results": {"notes": ["Where the gap without exact exchange is narrow or closed, as it is here, HSE06's electronic permittivity can be far off."]}, "run_times": {"this_property": ["HSE06 single point (12 atoms, 30 k-points): 18 s on 16 vCPUs (AMD EPYC).", "HSE06 DFPT permittivity and Born charges with their ground state (12 atoms, 30 k-points, further k-points of its own for the field's response): 5.3 min on 32 vCPUs (Intel Xeon).", "Together these used 2.9 vCPU-hours."]}}